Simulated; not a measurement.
{"formula": "LaMn2O5", "space_group": "Pbam", "property": "phonon spectrum", "method": {"name": "harmonic phonons by finite displacements in r²SCAN+U", "program": "The DFT code for the forces and phonopy 4.13 for the interpolation, with our own scripts for the force constants and sums", "known_error": "In our tests of r²SCAN on magnetic insulators, mostly with a U, the highest optical frequency at Γ, without any longitudinal shift, was typically 1% from the measured one and at worst 35% (17 crystals), and the entropy, which lacks the spins' part, up to 22% too low (4)."}, "notes": ["The force constants are from frozen waves at 8 distinct wavevectors, on a superlattice that is at least 11 Å across.", "Its magnetic state has less symmetry than its space group, as has any distortion that comes with it, which can split modes, and where it makes two kinds of one named point, the softer is listed.", "The LO–TO splitting is from Born charges and ε∞ found by perturbation theory with PBEsol+U, on the crystal as relaxed in PBEsol+U, with a U of 3.9 eV on Mn, so the longitudinal modes and the highest frequency are less sure than the rest.", "The optical frequencies at Γ are without the shift of the longitudinal modes.", "The sums over the modes are given whether or not the crystal survives to each temperature, and leave out anharmonicity, thermal expansion and the spins' part.", "An instability between the calculated wavevectors could be missed, as could a weak one to a uniform strain.", "The Debye temperature is that of a Debye spectrum with the same mean frequency, and can lie far from the usual one, which rests on the sound waves.", "The dispersion's lines are in the reciprocal axes of the conventional cell, and run from Γ up to the wave that doubles the primitive cell. A point with * is interpolated, which is least sure for the lowest branches, and can make a real mode imaginary. At ζ = 0 the longitudinal modes have their shift for that direction. Only the lowest and the highest modes are listed, and … stands for the rest.", "Wavevectors q are in the reciprocal axes of the conventional cell.", "The remaining notes are on the crystal's structure and ground state.", "In our tests on oxides, the gap in r²SCAN with a U missed measured ones by 0.5 eV on average, and was about as often too wide as too narrow.", "r²SCAN+U can choose the wrong magnetic order, or give one to a crystal that really has none."], "values": {"has_imaginary_modes": false, "highest_frequency_cm-1": 692, "optical_frequencies_at_gamma_cm-1": [99, 100, 103, 105, 107, 117, 131, 144, 145, 152, 161, 165, 167, 169, 188, 201, 204, 204, 208, 221, 221, 223, 230, 231, 234, 240, 248, 249, 257, 267, 278, 291, 297, 300, 311, 317, 318, 326, 335, 337, 342, 351, 357, 363, 384, 388, 394, 395, 410, 415, 417, 421, 422, 425, 428, 437, 443, 449, 450, 450, 454, 466, 473, 474, 477, 487, 490, 492, 502, 502, 507, 510, 521, 530, 531, 540, 541, 543, 545, 549, 572, 585, 590, 606, 608, 609, 610, 613, 628, 649, 652, 666, 670], "highest_longitudinal_frequency_at_gamma_cm-1": 674, "frequencies_at_zone_boundary_cm-1": {"q = (0, 1/2, 0)": [62, 62, 70, 70, 105, 106, 124, 124, 131, 132, 135, 135, 148, 148, 161, 162, 175, 176, 193, 193, 211, 213, 217, 218, 224, 225, 226, 227, 255, 257, 257, 258, 269, 270, 297, 297, 303, 303, 321, 321, 331, 331, 335, 335, 350, 351, 376, 379, 394, 394, 406, 406, 407, 408, 416, 417, 429, 429, 434, 434, 446, 448, 468, 469, 479, 480, 485, 487, 495, 495, 508, 509, 514, 514, 519, 519, 531, 532, 538, 538, 543, 546, 572, 579, 593, 598, 604, 605, 613, 614, 633, 644, 650, 659, 684, 685], "q = (1/2, 0, 0)": [68, 68, 69, 69, 109, 109, 110, 110, 123, 123, 135, 135, 160, 160, 162, 162, 175, 175, 188, 188, 215, 215, 225, 225, 235, 235, 240, 240, 247, 247, 250, 250, 274, 274, 293, 293, 306, 306, 320, 320, 333, 333, 338, 338, 359, 359, 379, 379, 395, 395, 413, 413, 419, 419, 420, 420, 426, 426, 439, 439, 451, 451, 453, 453, 474, 474, 477, 477, 485, 485, 492, 492, 509, 509, 511, 511, 534, 534, 544, 544, 544, 544, 570, 570, 593, 593, 610, 610, 610, 610, 632, 632, 650, 650, 671, 671], "q = (0, 0, 1/2)": [83, 85, 95, 99, 106, 120, 120, 126, 128, 133, 143, 144, 150, 153, 164, 169, 188, 199, 200, 201, 212, 217, 220, 221, 225, 227, 238, 242, 242, 248, 273, 276, 281, 282, 295, 297, 301, 302, 311, 315, 318, 319, 333, 337, 345, 358, 360, 372, 378, 394, 400, 412, 422, 427, 439, 439, 441, 442, 442, 447, 448, 455, 456, 458, 465, 468, 480, 485, 493, 496, 497, 505, 508, 522, 526, 529, 536, 548, 550, 550, 553, 557, 564, 572, 572, 580, 596, 606, 614, 615, 634, 639, 645, 646, 656, 692], "q = (1/2, 1/2, 0)": [87, 87, 88, 88, 93, 93, 97, 97, 132, 132, 151, 151, 157, 157, 171, 171, 173, 173, 191, 191, 193, 193, 212, 212, 234, 234, 234, 234, 252, 252, 255, 255, 272, 272, 300, 300, 301, 301, 322, 322, 330, 330, 333, 333, 354, 354, 386, 386, 394, 394, 405, 405, 406, 406, 417, 417, 430, 430, 432, 432, 444, 444, 474, 474, 480, 480, 484, 484, 489, 489, 508, 508, 520, 520, 522, 522, 532, 532, 535, 535, 556, 556, 569, 569, 579, 579, 613, 613, 616, 616, 629, 629, 649, 649, 676, 676], "q = (1/2, 1/2, 1/2)": [89, 89, 103, 103, 107, 107, 111, 111, 130, 130, 144, 144, 159, 159, 164, 164, 193, 193, 198, 198, 201, 201, 230, 230, 231, 231, 236, 236, 249, 249, 266, 266, 297, 297, 300, 300, 309, 309, 310, 310, 325, 325, 332, 332, 340, 340, 355, 355, 387, 387, 416, 416, 424, 424, 429, 429, 445, 445, 447, 447, 456, 456, 459, 459, 470, 470, 472, 472, 500, 500, 506, 506, 510, 510, 543, 543, 544, 544, 548, 548, 549, 549, 565, 565, 569, 569, 612, 612, 623, 623, 636, 636, 646, 646, 654, 654], "q = (0, 1/2, 1/2)": [90, 90, 100, 100, 117, 117, 121, 121, 128, 128, 143, 144, 146, 147, 171, 173, 184, 184, 201, 201, 204, 205, 221, 221, 228, 230, 239, 239, 250, 253, 271, 271, 297, 297, 300, 301, 303, 303, 316, 316, 319, 320, 326, 328, 346, 346, 356, 356, 385, 387, 417, 420, 424, 425, 426, 426, 444, 445, 447, 448, 458, 458, 459, 459, 462, 462, 483, 485, 502, 504, 504, 506, 515, 515, 527, 529, 545, 545, 550, 552, 557, 558, 560, 562, 563, 564, 602, 614, 614, 619, 630, 637, 651, 659, 666, 667], "q = (1/2, 0, 1/2)": [92, 92, 99, 99, 106, 106, 109, 109, 128, 128, 133, 133, 162, 162, 180, 180, 186, 186, 206, 206, 211, 211, 227, 227, 231, 231, 232, 232, 244, 244, 276, 276, 280, 280, 294, 294, 300, 300, 315, 315, 319, 319, 341, 341, 356, 356, 357, 357, 385, 385, 406, 406, 423, 423, 439, 439, 443, 443, 444, 444, 448, 448, 462, 462, 467, 467, 473, 473, 495, 495, 499, 499, 525, 525, 528, 528, 529, 529, 549, 549, 566, 566, 571, 571, 571, 571, 608, 608, 610, 610, 639, 639, 646, 646, 661, 661]}, "dispersion_cm-1": {"(ζ, 0, 0)": {"ζ = 0": [0, 0, 0, 99, 100, 103, 107, 108, 117, 131, 145, 145, 156, 161, 165, 169, 173, "…", 632, 649, 652, 666, 674], "ζ = 1/4*": [36, 37, 61, 91, 95, 103, 107, 110, 118, 132, 142, 150, 159, 160, 164, "…", 632, 647, 653, 668, 673], "ζ = 1/2": [68, 68, 69, 69, 109, 109, 110, 110, 123, 123, 135, 135, 160, 160, 162, 162, 175, 175, 188, 188, 215, 215, 225, 225, 235, 235, 240, 240, 247, 247, "…", 610, 610, 610, 610, 632, 632, 650, 650, 671, 671]}, "(0, ζ, 0)": {"ζ = 0": [0, 0, 0, 99, 100, 103, 105, 107, 117, 131, 145, 145, 152, 161, 167, 167, 175, "…", 649, 652, 664, 667, 670], "ζ = 1/4*": [33, 36, 72, 88, 93, 102, 108, 113, 125, 128, 140, 145, 149, 162, 164, "…", 646, 651, 661, 673, 682], "ζ = 1/2": [62, 62, 70, 70, 105, 106, 124, 124, 131, 132, 135, 135, 148, 148, 161, "…", 644, 650, 659, 684, 685]}, "(0, 0, ζ)": {"ζ = 0": [0, 0, 0, 99, 100, 103, 105, 107, 117, 131, 145, 152, 153, 161, 165, 167, 169, "…", 649, 652, 666, 669, 670], "ζ = 1/4*": [48, 55, 89, 98, 100, 107, 110, 112, 121, 149, 151, 151, 153, 156, 169, "…", 643, 645, 656, 662, 682], "ζ = 1/2": [83, 85, 95, 99, 106, 120, 120, 126, 128, 133, 143, 144, 150, 153, 164, "…", 639, 645, 646, 656, 692]}}, "density_of_states": {"bin_width_cm-1": 40, "percent_of_modes": [0, 1, 7, 6, 6, 9, 6, 7, 7, 4, 9, 9, 8, 8, 4, 6, 4, 0]}, "mean_frequency_cm-1": 369, "mean_frequency_by_element_cm-1": {"La": 144, "Mn": 308, "O": 439}, "debye_temperature_of_the_mean_frequency_K": 708, "widest_gap_cm-1": 0, "zero_point_energy_meV_per_atom": 68.7, "vibrational_free_energy_meV_per_atom": {"50 K": 69, "100 K": 67, "200 K": 60, "298 K": 46, "600 K": -34, "1000 K": -196}, "vibrational_entropy_J_per_K_mol_atoms": {"50 K": 0.8, "100 K": 3.6, "200 K": 10.8, "298 K": 17.5, "600 K": 32.4, "1000 K": 44.5}, "isochoric_heat_capacity_J_per_K_mol_atoms": {"50 K": 2.1, "100 K": 6.5, "200 K": 14.5, "298 K": 18.8, "600 K": 23.1, "1000 K": 24.3}, "isochoric_specific_heat_at_298_K_J_per_g_K": 0.459, "mean_on_site_force_constant_N_per_m": {"La": 206, "Mn": 375, "O": 200}, "rms_displacement_along_one_axis_at_298_K_Å": {"La": 0.064, "Mn": 0.06, "O": 0.074}, "rms_displacement_along_one_axis_at_0_K_Å": {"La": 0.031, "Mn": 0.036, "O": 0.053}, "rms_displacement_by_axis_at_298_K_Å": {"La": {"a": 0.064, "b": 0.058, "c": 0.07}, "Mn": {"a": 0.068, "b": 0.057, "c": 0.055}, "O": {"a": 0.082, "b": 0.072, "c": 0.068}}}, "structure": {"cell": {"a": 7.695, "b": 8.715, "c": 5.744}, "sites": [["La", "4g", 0.1462, 0.3268, 0], ["Mn", "4e", 0, 0, 0.2594], ["Mn", "4h", 0.0886, 0.6485, 0.5], ["O", "4f", 0, 0.5, 0.281], ["O", "4g", 0.1524, 0.0499, 0], ["O", "4h", 0.1507, 0.061, 0.5], ["O", "8i", 0.0942, 0.7946, 0.2524]], "relaxed_in": "r²SCAN+U (U = 1.7 eV on Mn)", "starting_structure": "a calculated one from the Materials Project"}, "ground_state": {"method": "r²SCAN+U", "program": "dft", "energy_above_hull_meV_per_atom": 0, "magnetic_order": "antiferromagnetic"}, "notes_on_the_results": {"notes": ["The zone's boundary is listed only where a wave doubles the cell. The softest mode there has 48% of its kinetic energy on La, 30% on Mn and 23% on O, and moves the atoms mostly along a. La moves furthest.", "The spectrum has no gap wider than 6 cm⁻¹.", "The forces are those of its calculated antiferromagnetic order at 0 K."]}, "run_times": {"this_property": ["r²SCAN+U single point, 238 runs (spin-polarised): from 64 s (64 atoms, 32 k-points) to 7.2 min (128 atoms, 16 k-points) on 16 vCPUs, summing to 11 h.", "PBEsol+U single point, 3 runs (64 atoms, spin-polarised): from 30 s (12 k-points) to 82 s (60 k-points) on 16 vCPUs (AMD EPYC), summing to 2.4 min.", "PBEsol+U search for the lowest filling of the orbitals (64 atoms, 6 k-points, spin-polarised, light settings): 1.7 min on 4 vCPUs (AMD EPYC).", "PBEsol+U relaxation (64 atoms, 12 k-points, spin-polarised, 6 steps): 47 s on 16 vCPUs (AMD EPYC).", "PBEsol+U single point with band energies, 2 runs (64 atoms, 60 k-points, spin-polarised): 2.8 min (bands at 33 k-points) and 3.8 min (bands at 20 k-points) on 16 vCPUs (AMD EPYC).", "PBEsol+U DFPT permittivity and Born charges with their ground state (64 atoms, 24 k-points, 96-point k-mesh for the field's response in a reduced basis, spin-polarised): 28 min on 32 vCPUs (AMD EPYC).", "phonopy, phonon spectrum and thermal properties from given force constants (32 atoms): 7 s on 4 vCPUs (AMD EPYC).", "phonopy, phonon density of states from given force constants (32 atoms): 3 s on 4 vCPUs (AMD EPYC).", "phonopy, phonon dispersion from given force constants (32 atoms): 2 s on 4 vCPUs (AMD EPYC).", "Together these used 199 vCPU-hours."]}}